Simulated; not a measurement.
{"formula": "Ba3ZnNb2O9", "space_group": "P-3m1", "property": "shifts of the vibrations at Γ with pressure", "method": {"name": "harmonic modes at Γ, from force constants by perturbation theory in r²SCAN, in cells with 2% less and more volume, with the shape and atoms relaxed", "program": "The DFT code, with our own scripts for the modes and their slopes", "known_error": "In our tests on 14 insulators without moments, half of 62 measured slopes, all under 10 cm⁻¹ per GPa, were met within 0.4, and nine in ten within 1.1."}, "notes": ["A Grüneisen parameter is −d ln ν/d ln V, and a slope is that times the frequency over the bulk modulus, both at zero pressure and 0 K.", "In our tests, two codes' Grüneisen parameters differed by up to 0.15 for lines above 170 cm⁻¹, and mostly by up to 0.4 for those from 90 to 150, and none under 90 was compared. For a line near 90 cm⁻¹ that pressure softens fast, they were −5.9 and −4.4.", "Polar modes are taken at their transverse frequencies.", "The remaining notes are on the crystal's structure and ground state.", "In a wide-gap oxide of Ti, V, Nb, Ta, Mo or W, the gap in r²SCAN is typically 0 to 15% below the measured edge of absorption, by our tests."], "structure": {"cell": {"a": 5.789, "c": 7.11}, "sites": [["Ba", "1a", 0, 0, 0], ["Ba", "2d", "1/3", "2/3", 0.3352], ["Zn", "1b", 0, 0, 0.5], ["Nb", "2d", "1/3", "2/3", 0.8227], ["O", "3e", 0.5, 0, 0], ["O", "6i", 0.1722, 0.8278, 0.6757]], "relaxed_in": "r²SCAN", "starting_structure": "a calculated one from the Materials Project"}, "values": {"highest_mode_slope_cm-1_per_GPa": 6.3, "highest_mode_gruneisen_parameter": 1.19, "least_gruneisen_parameter_of_modes_from_50_cm-1": 0.42, "modes": [{"frequency_cm-1": 96, "symmetry": "A2u", "allowed_in": "infrared", "gruneisen_parameter": 2.6, "slope_cm-1_per_GPa": 1.7, "kinetic_energy_and_motion": "Ba 92%"}, {"frequency_cm-1": 99, "symmetry": "Eg", "allowed_in": "Raman", "gruneisen_parameter": 2.3, "slope_cm-1_per_GPa": 1.5, "kinetic_energy_and_motion": "Ba 92%"}, {"frequency_cm-1": 102, "symmetry": "A1g", "allowed_in": "Raman", "gruneisen_parameter": 2.5, "slope_cm-1_per_GPa": 1.7, "kinetic_energy_and_motion": "Ba 94%"}, {"frequency_cm-1": 109, "symmetry": "Eu", "allowed_in": "infrared", "gruneisen_parameter": 2.6, "slope_cm-1_per_GPa": 1.9, "kinetic_energy_and_motion": "Ba 90%"}, {"frequency_cm-1": 133, "symmetry": "Eu", "allowed_in": "infrared", "gruneisen_parameter": 6.3, "slope_cm-1_per_GPa": 5.7, "kinetic_energy_and_motion": "O 67%, Ba 25%"}, {"frequency_cm-1": 135, "symmetry": "A2u", "allowed_in": "infrared", "gruneisen_parameter": 2.8, "slope_cm-1_per_GPa": 2.5, "kinetic_energy_and_motion": "Ba 48%, O 22%, Nb 18%"}, {"frequency_cm-1": 137, "symmetry": "Eu", "allowed_in": "infrared", "gruneisen_parameter": 3.6, "slope_cm-1_per_GPa": 3.3, "kinetic_energy_and_motion": "Zn 48%, Ba 29%"}, {"frequency_cm-1": 157, "symmetry": "A1u", "allowed_in": "neither Raman nor infrared", "gruneisen_parameter": 1.0, "slope_cm-1_per_GPa": 1.1, "kinetic_energy_and_motion": "O 100%"}, {"frequency_cm-1": 157, "symmetry": "A2u", "allowed_in": "infrared", "gruneisen_parameter": 5.2, "slope_cm-1_per_GPa": 5.5, "kinetic_energy_and_motion": "Zn 69%, O 28%"}, {"frequency_cm-1": 166, "symmetry": "Eg", "allowed_in": "Raman", "gruneisen_parameter": 1.9, "slope_cm-1_per_GPa": 2.1, "kinetic_energy_and_motion": "O 71%, Nb 23%"}, {"frequency_cm-1": 171, "symmetry": "A2g", "allowed_in": "neither Raman nor infrared", "gruneisen_parameter": 0.54, "slope_cm-1_per_GPa": 0.6, "kinetic_energy_and_motion": "O 100%"}, {"frequency_cm-1": 175, "symmetry": "Eu", "allowed_in": "infrared", "gruneisen_parameter": 1.46, "slope_cm-1_per_GPa": 1.7, "kinetic_energy_and_motion": "O 88%"}, {"frequency_cm-1": 210, "symmetry": "Eu", "allowed_in": "infrared", "gruneisen_parameter": 3.33, "slope_cm-1_per_GPa": 4.7, "kinetic_energy_and_motion": "Nb 41%, O 32%, Zn 23%"}, {"frequency_cm-1": 252, "symmetry": "A1u", "allowed_in": "neither Raman nor infrared", "gruneisen_parameter": 0.43, "slope_cm-1_per_GPa": 0.7, "kinetic_energy_and_motion": "O 100%"}, {"frequency_cm-1": 255, "symmetry": "Eu", "allowed_in": "infrared", "gruneisen_parameter": 0.66, "slope_cm-1_per_GPa": 1.1, "kinetic_energy_and_motion": "O 89%"}, {"frequency_cm-1": 267, "symmetry": "A1g", "allowed_in": "Raman", "gruneisen_parameter": 1.49, "slope_cm-1_per_GPa": 2.7, "kinetic_energy_and_motion": "Nb 74%, O 21%"}, {"frequency_cm-1": 288, "symmetry": "Eg", "allowed_in": "Raman", "gruneisen_parameter": 0.73, "slope_cm-1_per_GPa": 1.4, "kinetic_energy_and_motion": "O 50%, Nb 49%"}, {"frequency_cm-1": 297, "symmetry": "A2u", "allowed_in": "infrared", "gruneisen_parameter": 0.42, "slope_cm-1_per_GPa": 0.8, "kinetic_energy_and_motion": "Nb 50%, O 39%"}, {"frequency_cm-1": 374, "symmetry": "Eg", "allowed_in": "Raman", "gruneisen_parameter": 0.48, "slope_cm-1_per_GPa": 1.2, "kinetic_energy_and_motion": "O 89%"}, {"frequency_cm-1": 400, "symmetry": "Eu", "allowed_in": "infrared", "gruneisen_parameter": 0.55, "slope_cm-1_per_GPa": 1.5, "kinetic_energy_and_motion": "O 100%"}, {"frequency_cm-1": 422, "symmetry": "A2u", "allowed_in": "infrared", "gruneisen_parameter": 0.64, "slope_cm-1_per_GPa": 1.8, "kinetic_energy_and_motion": "O 99%"}, {"frequency_cm-1": 427, "symmetry": "A1g", "allowed_in": "Raman", "gruneisen_parameter": 0.47, "slope_cm-1_per_GPa": 1.4, "kinetic_energy_and_motion": "O 85%"}, {"frequency_cm-1": 484, "symmetry": "Eu", "allowed_in": "infrared", "gruneisen_parameter": 1.81, "slope_cm-1_per_GPa": 5.9, "kinetic_energy_and_motion": "O 99%; stretches Nb–O"}, {"frequency_cm-1": 526, "symmetry": "Eg", "allowed_in": "Raman", "gruneisen_parameter": 1.89, "slope_cm-1_per_GPa": 6.7, "kinetic_energy_and_motion": "O 88%; stretches Nb–O"}, {"frequency_cm-1": 543, "symmetry": "A2u", "allowed_in": "infrared", "gruneisen_parameter": 1.78, "slope_cm-1_per_GPa": 6.5, "kinetic_energy_and_motion": "O 95%; stretches Nb–O"}, {"frequency_cm-1": 594, "symmetry": "Eu", "allowed_in": "infrared", "gruneisen_parameter": 1.57, "slope_cm-1_per_GPa": 6.3, "kinetic_energy_and_motion": "O 93%; stretches Nb–O"}, {"frequency_cm-1": 785, "symmetry": "A1g", "allowed_in": "Raman", "gruneisen_parameter": 1.06, "slope_cm-1_per_GPa": 5.6, "kinetic_energy_and_motion": "O 94%; stretches Nb–O"}, {"frequency_cm-1": 785, "symmetry": "A2u", "allowed_in": "infrared", "gruneisen_parameter": 1.19, "slope_cm-1_per_GPa": 6.3, "kinetic_energy_and_motion": "O 100%; stretches Nb–O"}], "bulk_modulus_GPa": 148, "percent_change_of_axes_for_1_percent_of_volume": {"a": 0.34, "c": 0.33}}, "ground_state": {"method": "r²SCAN", "program": "dft", "energy_above_hull_meV_per_atom": 0, "magnetic_order": "none"}, "notes_on_the_results": {"notes": ["A separate calculation of its harmonic spectrum, by frozen waves, found no imaginary mode at its own wavevectors."]}, "run_times": {"this_property": ["r²SCAN relaxation in a fixed cell, 5 runs (15 atoms, 243 k-points): from 7 s (3 steps) to 11 s (5 steps) on 16 vCPUs (AMD EPYC), summing to 49 s.", "r²SCAN DFPT Γ-point phonons with their ground state, 3 runs (15 atoms, 4×4×4 k-mesh): 23 to 26 s each on 16 vCPUs (AMD EPYC), summing to 73 s.", "Together these used 33 vCPU-minutes."]}}